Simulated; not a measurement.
{"formula": "La6Pt5", "space_group": "C2/m", "property": "Bader charges", "method": {"name": "r²SCAN, with Bader's analysis of the density", "program": "our DFT code", "known_error": "In our tests on over 100 crystals, our DFT code's and VASP's mean charges of an element differed by 0.01 e in the median, and by about 0.3 e at most, in perchlorates, where our DFT code's match a calculation with all the electrons."}, "notes": ["A Bader charge is not an oxidation state: in a salt it's usually smaller, and in an alloy it also counts how the atoms share the space.", "Our own script averages the atoms' charges, and gives any maximum of the density on a bond between two like atoms of a non-metal or metalloid to those atoms.", "Electrons between the atoms, as in an electride, count as an atom's unless the density has a maximum there.", "The values leave out spin–orbit coupling."], "structure": {"cell": {"a": 7.364, "b": 12.751, "c": 7.333, "beta": 109.39}, "sites": [["La", "4i", 0.2398, 0, 0.7538], ["La", "8j", 0.2403, 0.1727, 0.2418], ["Pt", "2a", 0, 0, 0], ["Pt", "4g", 0, 0.3379, 0], ["Pt", "4h", 0, 0.1677, 0.5]], "relaxed_in": "r²SCAN", "starting_structure": "a calculated one from the Alexandria database"}, "values": {"mean_charges_e": {"La": 1.42, "Pt": -1.7}, "mean_basin_volumes_Å3": {"La": 25.9, "Pt": 33.8}}, "ground_state": {"method": "r²SCAN", "program": "our DFT code", "energy_above_hull_meV_per_atom": 18, "magnetic_order": "none"}, "run_times": {"this_property": ["Our DFT code, r²SCAN single point with Bader charges (11 atoms, 288 k-points): 23 s on 16 vCPUs (AMD EPYC)."]}}